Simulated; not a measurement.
{"material": "amorphous Sn₄₀Ga₂₇In₂₄Zn₉ oxide", "family": "amorphous oxide semiconductors", "design": {"base": "Sn", "second": "Ga", "second_percent": 27, "third": "In", "third_percent": 24, "fourth": "Zn", "fourth_percent": 9}, "nominal_atomic_percent": {"Ga": 10.17, "In": 9.04, "O": 62.34, "Sn": 15.07, "Zn": 3.39}, "method": "The learned potential PET-MAD-S 1.6 cooled 6 melts of about 100 atoms (starting temperature 3300 to 4200 K) at 73 to 92 K/ps, with its pressure corrected to DFT's, to 45% of their starting temperature, and then to 300 K in a few ps. r²SCAN+rVV10 then relaxed each glass's atoms and volume at 0 K. Springs kept the hot anions from pairing. So fast a quench leaves more disorder than a real glass has, and the composition may really crystallise or unmix. VASP then calculated the cells in r²SCAN+rVV10 at one k-point, without spin. A cell counts as relaxed if no force is over 0.15 eV/Å. A learned potential proposes how the ions follow a strain or a field, and directions in which it slides are pinned. That can leave one cell's modulus a fifth too high. The moduli are Voigt's averages, an upper bound. Neighbours are counted within 1.32 times the cation's usual distance to its three nearest anions, and their means are over the cations. The mean bond length averages each kind of bond's median. The formation energy is from the elements' crystals and molecules, whose runs had their own cutoff and k-meshes, with no correction. The electrons' responses are plain r²SCAN's. ε∞ is from our DFT code, by perturbation theory on a 3×3×3 mesh, with the cells as VASP had relaxed them. The ions' part of κ is VASP's, with Born charges from a finite field at one k-point. The spectrum is VASP's, of independent electrons on a 3×3×3 mesh, with the empty bands raised by HSE06's shift. Tauc's line is fitted where α is 30,000 to 200,000 per cm, and no gap is given where it ends well below the cells' lowest transitions. The index is at 633 nm, from our DFT code's ε∞, with that spectrum's dispersion.", "check_against_measurements": {"summary": "Against measurements on dense films and bulk glasses of oxides and oxynitrides, this method's mean error, and its root-mean-square error in a change, were: density 1% low and 5% (45 cases); Young's modulus 18% low and 21% (29 cases); index 1% high and 3% (34 cases); dielectric constant κ 3% low and 37% (76 cases); Tauc gap 13% low and 23% (31 cases, and 1 with no value). Over amorphous materials of all sorts, they were 1% high and 2% for 50 bond lengths, and 1% high and 13% for 53 coordination numbers. No formation energy or thermal conductivity was compared. Those cases had ε∞ from VASP's finite field at one k-point, so the index and κ with our DFT code's ε∞ haven't been compared with measurements.", "properties": {"density": {"bar": "met", "least_change_taken_as_resolved": "12%"}, "Young's modulus": {"bar": "missed, with an error in a change of 21% (23% among films), against a bar of 11% and 64% for predicting no change", "least_change_taken_as_resolved": "26%"}, "refractive index": {"bar": "missed, with an error in a change of 4.1% among films, against a bar of 3.5% and 19% for predicting no change", "least_change_taken_as_resolved": "7%"}, "dielectric constant κ": {"bar": "missed, with an error in a change of 37% (45% among films), against a bar of 15% and 90% for predicting no change", "least_change_taken_as_resolved": "57%"}, "mean bond length": {"bar": "missed, with an error in a change of 2.7% among films, against a bar of 2% and 22% for predicting no change", "least_change_taken_as_resolved": "4%"}, "mean coordination number": {"bar": "missed, with an error in a change of 13% (15% among films), against a bar of 10% and 69% for predicting no change", "least_change_taken_as_resolved": "17%"}}}, "density_g_per_cm3": {"mean": 6.304, "standard_error": 0.045, "cells": 6}, "youngs_modulus_gpa": {"mean": 122.081, "standard_error": 4.662, "cells": 6}, "refractive_index": {"mean": 2.1, "standard_error": 0.006, "cells": 4}, "static_dielectric_constant": {"mean": 14.365, "standard_error": 0.71, "cells": 4}, "mean_coordination": {"mean": 5.372, "standard_error": 0.039, "cells": 6}, "mean_bond_length_angstrom": {"mean": 2.048, "standard_error": 0.003, "cells": 6}, "formation_energy_ev_per_atom": {"mean": -1.811, "standard_error": 0.006, "cells": 6}, "reuss_lower_bound_on_youngs_modulus_gpa": 112.998, "neighbours": {"Ga": {"O": {"number": 4.705, "median_distance_angstrom": 1.897}}, "In": {"O": {"number": 5.764, "median_distance_angstrom": 2.176}}, "O": {"Ga": {"number": 0.767, "median_distance_angstrom": 1.897}, "In": {"number": 0.848, "median_distance_angstrom": 2.176}, "Sn": {"number": 1.396, "median_distance_angstrom": 2.06}, "Zn": {"number": 0.235, "median_distance_angstrom": 2.002}}, "Sn": {"O": {"number": 5.8, "median_distance_angstrom": 2.06}}, "Zn": {"O": {"number": 4.4, "median_distance_angstrom": 2.002}}}, "notes_on_the_results": {"remarks": ["HSE06's highest filled and lowest empty levels at Γ, which may be a defect's, lie 2.34, 2.32, 2.47, 2.38 eV apart in the cells. It puts the six levels on each side of the gap 1.15 eV further apart, on average, than r²SCAN does.", "No Tauc gap is given, since the fitted line ends below the cells' lowest transitions.", "The cells' own indices are 2.090, 2.088, 2.111, 2.109, and those cells' mean density is 6.319 g/cm³."]}, "run_times": ["r²SCAN response to a field in our DFT code, 4 runs (98 to 101 atoms): 33 to 35 s each on one H100."]}